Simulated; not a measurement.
{"formula": "SbAsSe3", "space_group": "Pnma", "property": "point defect", "of": {"defect": "Se on Sb's site"}, "method": {"name": "HSE06 supercell at one k-point, with the atoms held where r²SCAN+rVV10 left them after a search in PBEsol, and corrected for its size", "program": "VASP 6.6.1, with our DFT code for the band gap and the permittivities, and pydefect 0.10.1 for the correction"}, "notes": ["Charges from +1 to −1 were calculated, in a supercell of 60 atoms whose images lie 9.6 Å apart. There, at one mean-value k-point, away from Γ, VASP relaxed eleven defect structures with PBEsol, and then, with r²SCAN+rVV10, the best at each charge that the defect held. A relaxation stops, often at its first step in the second functional, once it is predicted to gain under 4 meV more in the first or 8 meV in the second, and that gain is counted. One that runs out of steps may have up to 50 meV left. The size correction (after Kumagai and Oba) uses a static permittivity of 23 to 132 by axis.", "Only the nearest neighbours are listed, so longer bonds may be left out.", "The remaining notes are on the crystal's structure and ground state.", "Without spin–orbit coupling, a narrow gap in r²SCAN+rVV10 of a compound of Sb, Te, Hg or Tl can be too wide as well as too narrow."], "structure": {"cell": {"a": 9.62, "b": 3.872, "c": 13.866}, "sites": [["Sb", "4c", 0.0293, 0.25, 0.1361], ["As", "4c", 0.1468, 0.25, 0.555], ["Se", "4c", 0.1656, 0.25, 0.9725], ["Se", "4c", 0.2991, 0.25, 0.7099], ["Se", "4c", 0.5023, 0.25, 0.1199]], "relaxed_in": "r²SCAN+rVV10", "starting_structure": "a calculated one from the Alexandria database"}, "values": {"host_band_gap_eV": 0.93, "stable_charges": [1, -1], "further_charges_may_be_stable": true, "transition_levels": [{"charges": "+1/-1", "above_valence_band_eV": 0.43, "below_conduction_band_eV": 0.5}]}, "ground_state": {"method": "r²SCAN+rVV10", "program": "our DFT code", "energy_above_hull_meV_per_atom": 14, "magnetic_order": "none"}, "notes_on_the_results": {"notes": ["VASP then ran HSE06 on three of the defect's structures and on the perfect cell, with the atoms held. Those are the states that were stable in r²SCAN or might become so, and the hybrid hasn't tested any other charge. The valence-band top is the perfect cell's highest level, moved by r²SCAN's step from its k-point to the true top, and the gap of 0.9 eV is HSE06's by our DFT code. These values leave out spin–orbit coupling, which narrows the ground state's gap by 0.03 eV.", "As the Fermi level rises through the gap, the defect's charge goes from +1 to −1. (+1/−1) lies 0.43 eV above the valence-band top and 0.50 eV below the conduction-band bottom. It takes more than one electron at once, but there the charge 0 lies 0.03 eV higher, so near that a negative U isn't shown.", "Counting from the valence-band top, the study from r²SCAN+rVV10's energies, in the same gap, has (+1/−1) at 0.42 eV.", "At a charge of +1, it has 5 Se at 2.42 to 3.12 Å, where Sb had 5 Se at 2.62 to 3.09 Å, and lies 0.5 Å off the site. At a charge of −1, it has 3 Se at 2.36 to 3.23 Å, where Sb had 5 Se at 2.62 to 3.09 Å (of which 2 Se are now 3.34 to 3.40 Å away), and lies 0.4 Å off the site."], "on_the_method": {"known_error": "This sort of defect wasn't checked systematically, but donors' levels deeper than 0.1 eV were 0.3 eV from measured ones on average, and anion vacancies' 0.5 eV."}}, "run_times": {"this_property": ["Our DFT code, r²SCAN single point, 2 runs (20 atoms): 14 s (20 k-points) and 42 s (72 k-points) on 4 vCPUs.", "Our DFT code, r²SCAN single point with band energies (20 atoms, 48 k-points, bands at 75 k-points): 3 s on one H100 GPU.", "Our DFT code, r²SCAN single point with band energies, 4 runs (20 atoms, 48 k-points): from 17 s (bands at 17 k-points) to 67 s (bands at 24 k-points) on 4 vCPUs, summing to 2.1 min.", "Our DFT code, HSE06 single point with band energies (20 atoms, 32 k-points, bands at 9 k-points): 10 min on 32 vCPUs (Intel Xeon).", "Our DFT code, r²SCAN single point with band energies (20 atoms, 48 k-points, bands at 4 k-points): 35 s on 4 vCPUs (Intel Xeon 6975P-C).", "Our DFT code, r²SCAN DFPT Γ-point phonons, permittivity and Born charges with their ground state (20 atoms, 72 k-points, further k-points of its own for the field's response): 14 s on one H100 GPU.", "pydefect, finite-size charge corrections, 12 runs: 2 to 4 s each on 4 vCPUs (AMD EPYC), summing to 33 s.", "Its runs, timed or not, include those on the perfect crystal, and the semilocal search for the defect's structures."]}}